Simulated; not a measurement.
{"formula": "Rb3ZnH5", "space_group": "I4/mcm", "property": "elastic stiffness", "method": {"name": "r²SCAN, from the stresses under strains of about 1% with the atoms relaxed, at 0 K", "program": "dft", "known_error": "In our tests of r²SCAN on semiconductors and insulators without moments, the bulk modulus was typically 6% from the measured one (167 crystals), and the shear modulus 4%, mostly too high (57)."}, "notes": ["The constants are the independent ones, in Voigt's notation, with x along a and y in the plane of a and b.", "The first three moduli are a polycrystal's, as Hill's means of Reuss's and Voigt's bounds, and they give the sound speeds and the Debye temperature. The hydrostatic bulk modulus is a single crystal's, in the limit of zero pressure. The minimum conductivity is Cahill's estimate of what vibrations alone would carry in the same solid fully disordered, at high temperature, and isn't the crystal's.", "An elastically stable crystal can still have unstable vibrations.", "The remaining notes are on the crystal's structure and ground state.", "The gap in r²SCAN is typically 20 to 30% too narrow, by our tests."], "values": {"bulk_modulus_GPa": 15.8, "shear_modulus_GPa": 10.7, "young_modulus_GPa": 26.2, "poisson_ratio": 0.22, "elastically_stable": true, "elastic_constants_GPa": {"C11": 25.3, "C12": 9.1, "C13": 10.3, "C33": 34.0, "C44": 12.0, "C66": 12.0}, "density_g_per_cm3": 3.05, "hydrostatic_bulk_modulus_GPa": 15.6, "bulk_modulus_bounds_GPa": [15.6, 16.0], "shear_modulus_bounds_GPa": [10.5, 10.9], "universal_anisotropy_index": 0.18, "bulk_over_shear_modulus": 1.48, "young_moduli_along_x_y_z_GPa": [20.6, 20.6, 27.8], "linear_compressibilities_along_x_y_z_per_TPa": [24.8, 24.8, 14.4], "longitudinal_sound_speed_km_per_s": 3.14, "transverse_sound_speed_km_per_s": 1.87, "mean_sound_speed_km_per_s": 2.07, "debye_temperature_K": 228, "minimum_lattice_thermal_conductivity_W_per_m_K": 0.52}, "structure": {"cell": {"a": 7.833, "c": 11.616}, "sites": [["Rb", "4a", 0, 0, 0.25], ["Rb", "8h", 0.1787, 0.6787, 0], ["Zn", "4b", 0, 0.5, 0.25], ["H", "4c", 0, 0, 0], ["H", "16l", 0.1201, 0.6201, 0.334]], "relaxed_in": "r²SCAN", "starting_structure": "a calculated one from the Materials Project"}, "ground_state": {"method": "r²SCAN", "program": "dft", "energy_above_hull_meV_per_atom": 0, "magnetic_order": "none"}, "run_times": {"this_property": ["r²SCAN relaxation in a fixed cell for the elastic constants, 5 runs (18 atoms, 75 k-points): from 7 s (1 step) to 12 s (4 steps) on 16 vCPUs (AMD EPYC), summing to 52 s."]}}